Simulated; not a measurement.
{"material": "amorphous HfSiO₄", "defect": "Re in place of Hf", "method": "These results are calculated by density functional theory, in the hybrid HSE06 unless a key names another functional. The film is modelled by 6 periodic cells, with no surface, which were chosen from 8 for a low energy, a wide gap and few dangling bonds. First the learned potential PET-MAD-S 1.6 quenched them from the melt at about 70 K/ps, with springs to keep hot anions from pairing. r²SCAN then aged each by keeping whichever of over 100 local disturbances lowered it, and r²SCAN+rVV10 relaxed it to zero stress. Plain r²SCAN then relaxed its atoms once more. Each site is a random Hf atom of a cell. The film only relaxes about the defect, and isn't melted or annealed with it, so an impurity that was there during growth may be bonded otherwise. Our plane-wave PAW DFT code relaxed each charge at fixed volume and spin, first in r²SCAN (500 eV) from distorted starts and from the neighbouring charges' structures, and then in HSE06 (450 eV) from the best of those, at Γ. Spin–orbit coupling and zero-point motion are left out. Charged cells have Kumagai and Oba's correction, and vertical levels that of Gake et al., both in our own code, with the film's dielectric constants from perturbation theory in r²SCAN, at Γ in one to three of its cells.", "known_error": "In our tests, mostly on vacancies, H and main-group guests in oxides and nitrides, a site's thermodynamic level in HSE06 moved by 0.05 eV in VASP at the same structures (root mean square), by 0.2 in a cell four times as large, and by 0.2 with 60% more starts, which moved a mean of six sites by 0.1. Most hardly moved, and a few by 1 eV or more. Those starts moved HSE06's vertical levels by 0.4 eV, and formation energies in both HSE06 and r²SCAN by 0.2, apart from two sites in Si₃N₄. Where we compared them, HSE06's gaps of such cells lay from about 1.5 eV under measured ones (SiO₂ and AlN) to about 1 over (Nb₂O₅), so whether a level near an edge is in a real film's gap isn't settled.", "check_against_measurements": "In HSE06, eleven vertical levels in amorphous oxides were 0.9 eV from measured absorption, photoemission and detrapping energies (root mean square), which misses our bar of 0.6, though an absorption also has the attraction that these leave out. The error in a change was 1.2 eV, against 2.1 for predicting none. HSE06's thermodynamic levels in two silicate glasses failed against redox potentials in melts: under 80% of pairs were in order, and changes were worse than predicting none. A melt compensates each charge and these cells don't, and the errors follow the defect's charge, by about 1 eV for each unit.", "definitions": "A level is the Fermi level at which two relaxed charges are equal in energy, whatever barrier lies between them. A vertical level keeps the atoms of its first charge, and has no attraction between electron and hole. Each method's edges are its own highest filled and lowest empty levels of the same cell with nothing added. They can be tail states, and they and the film's own traps can lie on the miscoordinated atoms that a fast quench leaves. U is the level at which a charge gains an electron less that at which it loses one. It is given only at sites where every carrier is on or beside the defect, and the spin on the Re changes in both steps with no bond between anions made or broken, so its mean needn't be the difference of the mean levels. A carrier counts as spread if under about half of it lies in a sphere of 15 atoms' volume. So small a cell can't hold a shallow, hydrogen-like state. A state with no unpaired electron is spin-restricted. Each method has its own state of each charge, which is the lowest that it found, except that one with a spread carrier has to be 0.7 eV lower to count, and one with a carrier trapped elsewhere 0.5 eV. Charges that weren't tried can be lower, as the film itself can trap further carriers. A bond is any contact within 0.45 Å of the covalent radii's sum that no third atom bridges at over 80°. Formation energies have the Fermi level at the method's own valence edge, and exchange atoms with hcp Re and hcp Hf. They leave out what the glass itself gained, where undoing the defect shows a gain. If the Re held all the change, its formal valence would be the charge plus 4. An atom's spin or share is that in its Voronoi cell.", "charges_tried": ["+3", "+2", "+1", "0", "−1"], "site": "6 of 6", "place_angstrom": [11.22, 11.03, 1.56], "bonds_of_the_Hf_that_was_there_in_r2scan": "O at 1.93, O at 1.98, O at 2.06, O at 2.07, O at 2.08 Å", "the_host_cells_atoms_by_number_of_bonds_in_r2scan": {"Hf": {"5": 3, "6": 12, "7": 3}, "O": {"2": 36, "3": 36}, "Si": {"4": 18}}, "structure_before_relaxing_made_from_the_r2scan_host": {"lattice_angstrom": [[11.503, -0.005, 0.246], [-0.005, 11.708, -0.087], [0.246, -0.087, 11.244]], "positions_angstrom": {"Hf1": [4.73, 9.12, 5.4], "Hf2": [3.26, 10.63, 8.06], "Hf3": [6.1, 2.56, 10.02], "Hf4": [11.15, 4.14, 5.41], "Hf5": [0.31, 0.24, 9.45], "Hf6": [7.0, 9.18, 3.42], "Hf7": [7.96, 3.81, 1.02], "Hf8": [5.01, 0.48, 4.88], "Hf9": [8.44, 10.36, 5.98], "Hf10": [10.75, 2.57, 1.66], "Hf11": [3.76, 6.9, 3.51], "Hf12": [0.2, 5.58, 2.58], "Hf13": [6.19, 4.19, 4.73], "Hf14": [1.15, 3.53, 7.86], "Hf15": [9.31, 4.44, 9.1], "Hf16": [8.78, 1.14, 3.91], "Hf17": [2.84, 3.65, 4.81], "O18": [5.08, 11.12, 8.54], "O19": [7.39, 2.62, 5.31], "O20": [8.07, 10.08, 10.47], "O21": [9.92, 3.2, 11.4], "O22": [4.56, 1.51, 2.3], "O23": [4.51, 2.45, 4.93], "O24": [8.38, 10.76, 4.04], "O25": [1.13, 10.72, 4.95], "O26": [1.14, 11.14, 7.56], "O27": [5.47, 7.88, 3.83], "O28": [8.85, 7.53, 6.06], "O29": [4.18, 7.17, 1.52], "O30": [2.45, 2.82, 10.64], "O31": [10.13, 10.99, 9.15], "O32": [10.37, 10.15, 6.42], "O33": [10.85, 6.95, 7.58], "O34": [1.98, 6.53, 2.33], "O35": [0.61, 4.25, 0.92], "O36": [5.68, 4.45, 6.58], "O37": [0.27, 2.0, 8.65], "O38": [9.81, 2.66, 5.28], "O39": [4.0, 8.75, 7.37], "O40": [4.64, 1.43, 10.72], "O41": [2.02, 6.72, 7.61], "O42": [6.63, 2.12, 0.71], "O43": [2.31, 2.56, 3.18], "O44": [0.53, 8.11, 9.31], "O45": [8.84, 2.58, 2.45], "O46": [6.76, 9.24, 5.72], "O47": [8.51, 5.93, 8.13], "O48": [2.34, 0.88, 1.07], "O49": [6.34, 3.58, 2.67], "O50": [1.36, 5.11, 4.4], "O51": [9.48, 10.23, 1.32], "O52": [10.56, 0.79, 2.93], "O53": [6.78, 1.02, 3.3], "O54": [6.97, 9.44, 1.51], "O55": [10.72, 6.71, 1.57], "O56": [3.85, 10.98, 6.02], "O57": [3.78, 7.14, 5.62], "O58": [7.65, 5.52, 4.67], "O59": [10.01, 5.72, 10.44], "O60": [7.64, 3.94, 10.27], "O61": [2.98, 5.41, 11.24], "O62": [4.44, 6.16, 8.07], "O63": [8.8, 0.68, 6.1], "O64": [1.87, 8.01, 0.22], "O65": [6.29, 0.24, 6.39], "O66": [1.07, 8.8, 6.71], "O67": [2.98, 0.01, 3.55], "O68": [2.47, 0.39, 9.62], "O69": [3.12, 4.03, 7.05], "O70": [11.27, 0.98, 0.4], "O71": [0.74, 10.19, 10.8], "O72": [3.01, 9.03, 3.99], "O73": [6.84, 1.36, 8.74], "O74": [4.89, 3.74, 9.03], "O75": [7.73, 10.74, 7.99], "O76": [4.26, 5.01, 4.05], "O77": [1.16, 2.95, 5.82], "O78": [8.34, 5.67, 1.42], "O79": [8.46, 7.83, 3.58], "O80": [10.28, 5.95, 4.47], "O81": [1.17, 4.69, 9.47], "O82": [10.96, 4.36, 7.49], "O83": [5.42, 10.47, 3.91], "O84": [8.8, 7.98, 0.19], "O85": [8.98, 8.61, 8.41], "O86": [11.08, 3.72, 3.33], "O87": [8.7, 2.96, 7.78], "O88": [1.09, 10.15, 2.43], "O89": [2.82, 9.36, 9.46], "Si90": [2.98, 1.28, 2.51], "Si91": [8.6, 2.3, 6.36], "Si92": [3.53, 7.18, 7.22], "Si93": [1.56, 8.88, 10.3], "Si94": [0.46, 10.25, 6.33], "Si95": [6.07, 2.03, 2.23], "Si96": [6.41, 0.03, 7.99], "Si97": [2.75, 6.85, 0.89], "Si98": [9.26, 7.24, 7.6], "Si99": [3.07, 1.34, 10.81], "Si100": [0.71, 7.64, 7.78], "Si101": [1.84, 4.31, 10.87], "Si102": [9.43, 6.55, 0.59], "Si103": [4.55, 4.57, 7.71], "Si104": [8.79, 6.67, 4.64], "Si105": [8.82, 10.08, 9.07], "Si106": [8.27, 9.43, 0.6], "Si107": [2.06, 10.32, 3.7], "Re108": [11.22, 11.03, 1.56]}}, "gap_in_hse06_ev": 5.85, "gap_in_r2scan_ev": 4.68, "levels": [{"charges": "+3/+2", "above_valence_edge_in_hse06_ev": 1.69, "below_conduction_edge_in_hse06_ev": 4.16, "above_valence_edge_in_r2scan_ev": 1.12}, {"charges": "+2/+1", "above_valence_edge_in_hse06_ev": 2.41, "below_conduction_edge_in_hse06_ev": 3.45, "above_valence_edge_in_r2scan_ev": 1.77}, {"charges": "+1/0", "above_valence_edge_in_hse06_ev": 3.38, "below_conduction_edge_in_hse06_ev": 2.47, "above_valence_edge_in_r2scan_ev": 2.72}, {"charges": "0/−1", "above_valence_edge_in_hse06_ev": 4.29, "below_conduction_edge_in_hse06_ev": 1.57, "above_valence_edge_in_r2scan_ev": 3.39}], "vertical_levels": [{"from_charge": "+3", "to_charge": "+2", "above_valence_edge_in_hse06_ev": 2.89, "below_conduction_edge_in_hse06_ev": 2.97}, {"from_charge": "+2", "to_charge": "+3", "above_valence_edge_in_hse06_ev": 0.6, "below_conduction_edge_in_hse06_ev": 5.25}, {"from_charge": "+2", "to_charge": "+1", "above_valence_edge_in_hse06_ev": 3.93, "below_conduction_edge_in_hse06_ev": 1.93}, {"from_charge": "+1", "to_charge": "+2", "above_valence_edge_in_hse06_ev": 0.72, "below_conduction_edge_in_hse06_ev": 5.14}, {"from_charge": "+1", "to_charge": "0", "above_valence_edge_in_hse06_ev": 5.14, "below_conduction_edge_in_hse06_ev": 0.72}, {"from_charge": "0", "to_charge": "+1", "above_valence_edge_in_hse06_ev": 1.27, "below_conduction_edge_in_hse06_ev": 4.58}, {"from_charge": "0", "to_charge": "−1", "above_valence_edge_in_hse06_ev": 5.59, "below_conduction_edge_in_hse06_ev": 0.27}, {"from_charge": "−1", "to_charge": "0", "above_valence_edge_in_hse06_ev": 2.27, "below_conduction_edge_in_hse06_ev": 3.58}], "u_by_charge_in_hse06_ev": {"+2": 0.72, "+1": 0.98, "0": 0.9}, "states_in_hse06": [{"charge": "+3", "unpaired_electrons": 0, "lowest_of_the_charges_tried_at_fermi_levels": "below 1.69 eV", "formation_energy_in_r2scan_ev": 2.53, "correction_included_in_hse06_ev": 0.83, "bonds_of_the_added_Re": "O at 1.72, O at 1.74, O at 1.79, O at 1.85, O at 1.88 Å", "unpaired_electrons_tried_in_either_method": [0], "starts": {"HSE06": 1, "r²SCAN": 8}, "largest_force_ev_per_angstrom": 0.033, "relaxed_positions_of_atoms_that_moved_over_0.15_angstrom": {"Hf1": [4.57, 9.11, 5.42], "Hf3": [6.58, 2.54, 9.84], "Hf4": [11.17, 4.83, 5.84], "Hf5": [0.51, 0.08, 9.13], "Hf6": [6.67, 9.33, 3.35], "Hf7": [8.27, 3.4, 1.35], "Hf8": [4.66, 0.58, 4.93], "Hf9": [8.48, 9.68, 5.77], "Hf10": [11.08, 2.5, 2.56], "Hf11": [3.52, 6.92, 3.43], "Hf12": [0.31, 5.74, 2.69], "Hf13": [6.19, 4.65, 4.5], "Hf14": [1.18, 3.53, 8.21], "Hf15": [9.35, 4.54, 9.22], "Hf16": [7.96, 1.22, 4.47], "Hf17": [3.06, 4.12, 5.37], "O18": [5.21, 10.94, 8.27], "O19": [7.14, 3.06, 5.4], "O20": [8.16, 9.87, 10.29], "O21": [10.35, 2.76, 12.17], "O22": [4.11, 2.12, 2.15], "O23": [3.71, 2.33, 4.99], "O24": [8.04, 10.9, 4.26], "O25": [1.05, 10.73, 4.67], "O26": [1.15, 11.22, 7.22], "O27": [5.31, 7.94, 3.77], "O30": [2.44, 2.69, 10.85], "O32": [10.34, 10.28, 6.19], "O33": [10.88, 6.77, 7.24], "O34": [1.89, 6.84, 2.04], "O35": [0.78, 4.26, 1.34], "O36": [5.07, 4.59, 6.23], "O37": [0.27, 1.92, 8.78], "O38": [9.33, 4.29, 5.97], "O39": [3.71, 8.73, 7.5], "O40": [4.85, 1.73, 10.33], "O41": [1.97, 6.58, 7.37], "O42": [6.59, 2.08, 0.87], "O43": [1.44, 1.8, 2.41], "O44": [0.53, 7.88, 9.08], "O45": [8.96, 2.2, 3.1], "O46": [6.51, 9.19, 5.77], "O47": [8.51, 6.09, 8.34], "O48": [2.87, 0.47, 0.6], "O50": [1.67, 5.61, 4.39], "O52": [10.79, 0.19, 2.71], "O53": [6.1, 1.23, 3.48], "O54": [6.9, 9.65, 1.44], "O55": [10.65, 6.76, 1.74], "O56": [3.67, 10.96, 6.03], "O58": [7.61, 5.95, 4.4], "O59": [10.01, 5.69, 10.65], "O60": [8.18, 3.57, 10.61], "O61": [3.12, 5.22, 11.37], "O63": [9.02, 1.62, 6.09], "O64": [2.36, 7.87, -0.41], "O65": [6.25, 0.49, 6.26], "O66": [0.93, 8.8, 6.52], "O67": [3.03, -0.07, 3.25], "O68": [2.7, 0.66, 9.22], "O69": [3.17, 3.95, 7.58], "O70": [11.57, 0.09, 0.3], "O71": [0.35, 9.15, 11.33], "O72": [2.88, 9.0, 3.9], "O73": [7.11, 0.99, 8.82], "O74": [5.58, 3.95, 8.89], "O75": [7.88, 10.57, 7.67], "O76": [4.27, 5.07, 3.88], "O77": [1.2, 3.61, 6.08], "O78": [8.48, 5.32, 1.65], "O79": [8.51, 8.4, 3.92], "O80": [10.37, 6.4, 4.47], "O81": [1.12, 4.61, 9.85], "O82": [10.95, 4.35, 7.98], "O83": [5.21, 10.52, 3.98], "O84": [8.53, 7.78, 0.52], "O85": [9.38, 8.66, 8.31], "O86": [11.15, 3.97, 3.9], "O87": [8.1, 3.3, 8.06], "O88": [1.09, 10.1, 2.17], "O89": [1.93, 9.99, 9.47], "Si90": [2.83, 1.12, 2.08], "Si91": [8.41, 3.07, 6.5], "Si93": [1.41, 8.65, 10.21], "Si94": [0.42, 10.29, 6.08], "Si95": [5.71, 2.24, 2.22], "Si96": [6.54, -0.06, 7.79], "Si97": [2.9, 6.81, 0.7], "Si99": [3.34, 1.38, 10.55], "Si100": [0.7, 7.57, 7.53], "Si101": [1.89, 4.18, 11.18], "Si102": [9.37, 6.41, 0.82], "Si103": [4.65, 4.63, 7.83], "Si104": [8.85, 6.94, 4.58], "Si105": [8.93, 10.1, 8.91], "Si106": [8.13, 9.31, 0.51], "Si107": [2.06, 10.32, 3.5], "Re108": [11.14, 10.67, 1.44]}}, {"charge": "+2", "unpaired_electrons": 1, "carriers": "on or beside the defect", "lowest_of_the_charges_tried_at_fermi_levels": "above 1.69 eV and below 2.41 eV", "formation_energy_in_r2scan_ev": 3.65, "correction_included_in_hse06_ev": 0.16, "bonds_of_the_added_Re": "O at 1.78, O at 1.80, O at 1.81, O at 1.86, O at 1.94 Å", "atoms_with_most_spin": [{"atom": "Re108", "spin": 0.68}, {"atom": "O52", "spin": 0.11, "from_the_added_atom_angstrom": 1.8, "bonds": "Re at 1.81, Hf at 2.13 Å"}], "unpaired_electrons_tried_in_either_method": [1], "starts": {"HSE06": 1, "r²SCAN": 9}, "largest_force_ev_per_angstrom": 0.017, "relaxed_positions_of_atoms_that_moved_over_0.15_angstrom": {"Hf3": [6.59, 2.54, 9.83], "Hf4": [11.19, 4.76, 5.81], "Hf5": [0.5, 0.03, 9.26], "Hf6": [6.69, 9.33, 3.34], "Hf7": [8.27, 3.43, 1.36], "Hf8": [4.67, 0.57, 4.92], "Hf9": [8.49, 9.66, 5.78], "Hf10": [11.07, 2.41, 2.53], "Hf11": [3.55, 6.94, 3.43], "Hf12": [0.31, 5.67, 2.69], "Hf13": [6.17, 4.63, 4.5], "Hf14": [1.17, 3.47, 8.22], "Hf16": [7.99, 1.21, 4.46], "Hf17": [3.04, 4.1, 5.38], "O18": [5.21, 10.93, 8.27], "O19": [7.13, 3.05, 5.4], "O20": [8.14, 9.86, 10.29], "O21": [10.34, 2.81, 12.16], "O22": [4.14, 2.11, 2.15], "O23": [3.74, 2.33, 4.99], "O24": [8.04, 10.88, 4.27], "O25": [1.09, 10.75, 4.72], "O26": [1.16, 11.18, 7.29], "O27": [5.33, 7.94, 3.77], "O30": [2.48, 2.7, 10.83], "O32": [10.35, 10.28, 6.19], "O33": [10.88, 6.74, 7.26], "O34": [1.9, 6.79, 2.08], "O35": [0.8, 4.26, 1.31], "O36": [5.05, 4.58, 6.24], "O37": [0.28, 1.87, 8.84], "O38": [9.31, 4.3, 5.97], "O39": [3.71, 8.73, 7.5], "O40": [4.88, 1.71, 10.33], "O41": [1.98, 6.58, 7.37], "O42": [6.61, 2.09, 0.87], "O43": [1.49, 1.86, 2.42], "O44": [0.54, 7.89, 9.08], "O45": [8.9, 2.24, 3.08], "O46": [6.52, 9.17, 5.78], "O47": [8.5, 6.08, 8.34], "O48": [2.89, 0.48, 0.61], "O50": [1.6, 5.54, 4.45], "O52": [10.76, 0.31, 2.78], "O53": [6.13, 1.23, 3.48], "O54": [6.87, 9.61, 1.44], "O55": [10.66, 6.71, 1.74], "O56": [3.69, 10.96, 6.03], "O58": [7.59, 5.94, 4.41], "O59": [10.01, 5.69, 10.64], "O60": [8.17, 3.58, 10.6], "O61": [3.13, 5.24, 11.35], "O63": [9.03, 1.63, 6.08], "O64": [2.32, 7.87, -0.38], "O65": [6.26, 0.48, 6.25], "O66": [0.91, 8.78, 6.51], "O67": [3.04, -0.06, 3.26], "O68": [2.72, 0.66, 9.23], "O69": [3.16, 3.94, 7.58], "O70": [11.55, 0.15, 0.35], "O71": [0.3, 9.16, 11.31], "O73": [7.12, 0.98, 8.81], "O74": [5.57, 3.94, 8.89], "O75": [7.88, 10.56, 7.67], "O76": [4.24, 5.08, 3.89], "O77": [1.2, 3.52, 6.09], "O78": [8.44, 5.36, 1.63], "O79": [8.52, 8.37, 3.92], "O80": [10.36, 6.35, 4.46], "O81": [1.13, 4.59, 9.83], "O82": [10.95, 4.29, 7.97], "O83": [5.23, 10.51, 3.98], "O84": [8.57, 7.81, 0.52], "O85": [9.36, 8.64, 8.3], "O86": [11.13, 3.9, 3.89], "O87": [8.09, 3.29, 8.05], "O88": [1.07, 10.11, 2.22], "O89": [1.98, 9.98, 9.49], "Si90": [2.83, 1.12, 2.09], "Si91": [8.4, 3.08, 6.5], "Si93": [1.37, 8.67, 10.24], "Si94": [0.43, 10.3, 6.12], "Si95": [5.73, 2.23, 2.22], "Si96": [6.54, -0.08, 7.78], "Si97": [2.88, 6.82, 0.71], "Si99": [3.36, 1.37, 10.56], "Si100": [0.7, 7.56, 7.53], "Si101": [1.91, 4.18, 11.17], "Si102": [9.37, 6.42, 0.81], "Si103": [4.64, 4.63, 7.83], "Si104": [8.85, 6.91, 4.58], "Si105": [8.92, 10.08, 8.91], "Si106": [8.15, 9.34, 0.52], "Si107": [2.05, 10.33, 3.52], "Re108": [11.09, 10.69, 1.52]}}, {"charge": "+1", "unpaired_electrons": 2, "carriers": "on or beside the defect", "lowest_of_the_charges_tried_at_fermi_levels": "above 2.41 eV and below 3.38 eV", "formation_energy_in_r2scan_ev": 5.42, "correction_included_in_hse06_ev": 0.0, "bonds_of_the_added_Re": "O at 1.80, O at 1.85, O at 1.87, O at 1.95, O at 2.05 Å", "atoms_with_most_spin": [{"atom": "Re108", "spin": 1.45}, {"atom": "O71", "spin": 0.13, "from_the_added_atom_angstrom": 1.9, "bonds": "Si at 1.60, Re at 1.95 Å"}, {"atom": "O52", "spin": 0.1, "from_the_added_atom_angstrom": 2.1, "bonds": "Re at 2.05, Hf at 2.09, Hf at 2.16 Å"}], "unpaired_electrons_tried_in_either_method": [0, 2], "starts": {"HSE06": 1, "r²SCAN": 14}, "largest_force_ev_per_angstrom": 0.019, "relaxed_positions_of_atoms_that_moved_over_0.15_angstrom": {"Hf1": [4.54, 9.17, 5.38], "Hf3": [6.65, 2.53, 9.76], "Hf4": [11.24, 4.66, 5.74], "Hf5": [0.5, 0.03, 9.34], "Hf6": [6.68, 9.28, 3.31], "Hf7": [8.28, 3.55, 1.26], "Hf8": [5.02, 0.63, 4.99], "Hf9": [8.44, 9.63, 5.78], "Hf10": [11.13, 2.47, 2.33], "Hf11": [3.53, 6.92, 3.45], "Hf12": [0.31, 5.68, 2.65], "Hf13": [6.19, 4.57, 4.47], "Hf14": [1.21, 3.4, 8.17], "Hf16": [8.64, 0.96, 3.93], "Hf17": [3.09, 4.04, 5.33], "O18": [5.21, 10.87, 8.42], "O19": [7.01, 3.13, 5.51], "O20": [8.15, 9.92, 10.31], "O21": [10.34, 2.91, 11.99], "O22": [4.32, 1.85, 2.24], "O23": [3.94, 2.31, 4.98], "O24": [8.04, 10.74, 4.2], "O25": [1.08, 10.77, 4.77], "O26": [1.13, 11.19, 7.32], "O27": [5.29, 7.95, 3.77], "O32": [10.3, 10.27, 6.21], "O33": [10.9, 6.72, 7.3], "O34": [1.9, 6.8, 2.09], "O35": [0.82, 4.29, 1.22], "O36": [4.98, 4.69, 6.17], "O37": [0.27, 1.85, 8.85], "O38": [9.4, 4.1, 5.85], "O39": [3.68, 8.77, 7.46], "O40": [4.9, 1.82, 10.3], "O41": [1.98, 6.6, 7.36], "O42": [6.73, 2.08, 0.82], "O43": [1.56, 1.87, 2.34], "O44": [0.59, 7.92, 9.09], "O45": [8.97, 2.64, 2.97], "O46": [6.48, 9.16, 5.79], "O48": [2.92, 0.52, 0.53], "O50": [1.61, 5.53, 4.44], "O51": [9.24, 10.32, 1.39], "O52": [10.43, 0.52, 2.93], "O53": [6.52, 1.16, 3.42], "O54": [6.83, 9.47, 1.39], "O58": [7.61, 5.88, 4.43], "O60": [8.12, 3.68, 10.49], "O63": [9.0, 1.51, 5.76], "O64": [2.27, 8.0, -0.28], "O65": [6.29, 0.45, 6.49], "O66": [0.88, 8.79, 6.53], "O67": [2.96, -0.18, 3.14], "O68": [2.75, 0.74, 9.17], "O69": [3.19, 3.91, 7.56], "O70": [11.49, 0.37, 0.46], "O71": [0.18, 9.34, 11.19], "O72": [2.84, 9.0, 3.93], "O73": [7.2, 0.83, 9.01], "O74": [5.67, 3.92, 8.72], "O75": [7.88, 10.47, 7.72], "O76": [4.22, 5.05, 3.83], "O77": [1.25, 3.42, 6.02], "O78": [8.42, 5.49, 1.53], "O79": [8.49, 8.3, 3.9], "O80": [10.36, 6.3, 4.43], "O81": [1.14, 4.6, 9.72], "O82": [11.02, 4.25, 7.87], "O83": [5.26, 10.55, 3.96], "O84": [8.7, 7.88, 0.39], "O85": [9.35, 8.55, 8.4], "O86": [11.25, 3.88, 3.78], "O87": [8.26, 3.06, 7.96], "O88": [0.9, 10.06, 2.29], "O89": [2.0, 10.06, 9.51], "Si90": [2.89, 1.05, 2.06], "Si91": [8.4, 2.93, 6.34], "Si93": [1.34, 8.77, 10.26], "Si94": [0.4, 10.31, 6.15], "Si95": [5.91, 2.13, 2.22], "Si96": [6.57, -0.17, 7.96], "Si97": [2.86, 6.89, 0.72], "Si99": [3.39, 1.44, 10.51], "Si100": [0.71, 7.57, 7.55], "Si101": [1.92, 4.25, 11.07], "Si104": [8.85, 6.87, 4.58], "Si105": [8.96, 10.03, 8.94], "Si107": [1.96, 10.31, 3.52], "Re108": [11.02, 10.78, 1.52]}}, {"charge": "0", "unpaired_electrons": 3, "carriers": "on or beside the defect", "lowest_of_the_charges_tried_at_fermi_levels": "above 3.38 eV and below 4.29 eV", "formation_energy_in_r2scan_ev": 8.14, "bonds_of_the_added_Re": "O at 1.91, O at 1.92, O at 2.00, O at 2.01, O at 2.02 Å", "atoms_with_most_spin": [{"atom": "Re108", "spin": 2.24}, {"atom": "O51", "spin": 0.19, "from_the_added_atom_angstrom": 1.9, "bonds": "Si at 1.62, Re at 1.92 Å"}, {"atom": "O52", "spin": 0.13, "from_the_added_atom_angstrom": 2.0, "bonds": "Re at 2.02, Hf at 2.06, Hf at 2.22 Å"}, {"atom": "O88", "spin": 0.12, "from_the_added_atom_angstrom": 1.9, "bonds": "Si at 1.62, Re at 1.91 Å"}], "other_minima": [{"uncorrected_energy_over_this_in_hse06_ev": 0.38, "unpaired_electrons": 1}], "unpaired_electrons_tried_in_either_method": [1, 3], "starts": {"HSE06": 3, "r²SCAN": 15}, "largest_force_ev_per_angstrom": 0.007, "relaxed_positions_of_atoms_that_moved_over_0.15_angstrom": {"O21": [9.98, 3.32, 11.48], "O30": [2.42, 2.87, 10.37], "O35": [0.7, 4.13, 0.97], "O48": [2.32, 1.11, 1.03], "O51": [9.41, 10.74, 1.11], "O54": [7.08, 9.58, 1.56], "O55": [10.71, 6.53, 1.58], "O59": [9.87, 5.87, 10.42], "O78": [8.23, 5.76, 1.37], "O81": [0.98, 4.72, 9.52], "O84": [9.06, 8.19, 0.44], "Si106": [8.35, 9.62, 0.61]}}, {"charge": "−1", "unpaired_electrons": 4, "carriers": "on or beside the defect", "lowest_of_the_charges_tried_at_fermi_levels": "above 4.29 eV", "formation_energy_in_r2scan_ev": 11.54, "correction_included_in_hse06_ev": 0.24, "bonds_of_the_added_Re": "O at 1.98, O at 1.99, O at 2.04, O at 2.05, O at 2.45 Å", "atoms_with_most_spin": [{"atom": "Re108", "spin": 3.17}, {"atom": "O88", "spin": 0.18, "from_the_added_atom_angstrom": 2.0, "bonds": "Si at 1.58, Re at 1.99 Å"}, {"atom": "O51", "spin": 0.17, "from_the_added_atom_angstrom": 2.0, "bonds": "Si at 1.60, Re at 1.98 Å"}, {"atom": "O52", "spin": 0.12, "from_the_added_atom_angstrom": 2.0, "bonds": "Hf at 2.02, Re at 2.04, Hf at 2.24 Å"}], "other_minima": [{"uncorrected_energy_over_this_in_hse06_ev": 0.02, "unpaired_electrons": 2}, {"uncorrected_energy_over_this_in_hse06_ev": 0.4, "unpaired_electrons": 0}], "unpaired_electrons_tried_in_either_method": [0, 2, 4], "starts": {"HSE06": 3, "r²SCAN": 17}, "largest_force_ev_per_angstrom": 0.007, "relaxed_positions_of_atoms_that_moved_over_0.15_angstrom": {"O20": [7.9, 9.87, 10.35], "O21": [9.98, 3.33, 11.47], "O30": [2.45, 2.86, 10.37], "O35": [0.71, 4.11, 0.96], "O48": [2.36, 1.11, 1.06], "O51": [9.24, 10.79, 1.02], "O55": [10.7, 6.51, 1.56], "O59": [9.85, 5.89, 10.39], "O70": [11.31, 1.1, 0.29], "O71": [0.61, 10.08, 10.89], "O78": [8.21, 5.77, 1.36], "O81": [0.98, 4.68, 9.52], "O84": [9.03, 8.2, 0.44], "O88": [1.32, 10.32, 2.28], "Si106": [8.26, 9.61, 0.57], "Re108": [11.11, 10.85, 1.67]}}]}